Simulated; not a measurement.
{"formula": "Cs3Cd2GeBr9", "space_group": "P-3m1", "property": "electric field gradients and quadrupole couplings", "method": {"name": "r²SCAN+rVV10", "program": "dft", "known_error": "In our tests on 74 crystals, 83 quadrupole couplings of various elements lay typically 10% from the measured ones, and within 25% four times in five, though small ones can be far off."}, "notes": ["The gradients are for atoms at rest. Vzz is the tensor's principal value of largest size. A coupling is the size of eQVzz/h, for the isotope's tabulated quadrupole moment Q (Stone, IAEA, INDC(NDS)-0833, 2021). A site's number counts its element's sites in the structure's order.", "The remaining notes are on the crystal's structure and ground state.", "The gap of a halide in r²SCAN+rVV10 is typically 25 to 35% too narrow, by our tests."], "values": {"sites": {"Cs1": {"Vzz_1e21_V_per_m2": 0.172, "asymmetry": 0.0, "isotope": "133Cs", "quadrupole_coupling_size_MHz": 0.014, "highest_NQR_line_MHz": 0.003}, "Cs2": {"Vzz_1e21_V_per_m2": -0.091, "asymmetry": 0.0, "isotope": "133Cs", "quadrupole_coupling_size_MHz": 0.0076, "highest_NQR_line_MHz": 0.0016}, "Cd": {"Vzz_1e21_V_per_m2": 0.089, "asymmetry": 0.0}, "Ge": {"Vzz_1e21_V_per_m2": 0.51, "asymmetry": 0.0, "isotope": "73Ge", "quadrupole_coupling_size_MHz": 2.44, "highest_NQR_line_MHz": 0.407}, "Br1": {"Vzz_1e21_V_per_m2": 27.9, "asymmetry": 0.0, "Vzz_axis": "towards a neighbouring Cd", "isotope": "79Br", "quadrupole_coupling_size_MHz": 208, "highest_NQR_line_MHz": 104}, "Br2": {"Vzz_1e21_V_per_m2": 29.0, "asymmetry": 0.0, "Vzz_axis": "along its bonds to Cd and Ge", "isotope": "79Br", "quadrupole_coupling_size_MHz": 216, "highest_NQR_line_MHz": 108}}}, "structure": {"cell": {"a": 7.774, "c": 9.519}, "sites": [["Cs", "1a", 0, 0, 0], ["Cs", "2d", "1/3", "2/3", 0.3332], ["Cd", "2d", "1/3", "2/3", 0.8332], ["Ge", "1b", 0, 0, 0.5], ["Br", "3e", 0.5, 0, 0], ["Br", "6i", 0.1667, 0.8333, 0.6664]], "relaxed_in": "r²SCAN+rVV10", "starting_structure": "a calculated one from the Alexandria database"}, "ground_state": {"method": "r²SCAN+rVV10", "program": "dft", "energy_above_hull_meV_per_atom": 16, "magnetic_order": "none"}, "notes_on_the_results": {"notes": ["By Löwdin's projections, Br1's p orbital along the axis of Vzz holds 1.77 electrons, and the two across it 1.90 each on average; Br2's p orbital along the axis of Vzz holds 1.67 electrons, and the two across it 1.89 each on average. These counts move charge from anions to cations, so they compare only between sites with like neighbours, and to about 0.03 electron. In our tests such counts followed large changes of a gradient, but not always those of about 10%."]}, "run_times": {"this_property": ["r²SCAN+rVV10 single point with electric field gradients (15 atoms, 100 k-points): 34 s on 4 vCPUs (Intel Xeon).", "r²SCAN+rVV10 single point (15 atoms, 100 k-points): 47 s on 4 vCPUs (Intel Xeon).", "Together these used 5.4 vCPU-minutes."]}}